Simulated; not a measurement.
{"material": "amorphous SiO₂/largely crystalline HfO₂ with an oxide layer of 75% Ti and 25% Ho", "family": "dipole layers between amorphous silica and largely crystalline hafnia", "design": {"dopant": "Ho", "codopant": "Ti", "share": 75}, "added_cations_1e14_per_cm2": {"Ho": 1.81, "Ti": 5.44}, "method": "Learned potentials made this structure. NEP89 quenched the two films, and PET-MAD relaxed them, and then, with every mass set to 25 u, melted the middle of the stack at 5000 K, held it at 3200 K for 4.5 ps, cooled it to 1400 K in 9 ps and then to 100 K, and relaxed it. r²SCAN in our DFT code at 500 eV (PAW, Γ point, dipole correction) then relaxed it for up to 12 steps, towards 0.12 eV/Å. Atoms tagged 0 stayed where the potentials put them, and those tagged 2 moved as one body. The undoped stacks' and crystalline oxides' values were calculated beforehand in our DFT code, with the same PAW files. A threshold shift is the vacuum step of a blank, which is the same stack with a layer of HfO₂, less this stack's. The learned potential is poor for open 4f shells, so it melted Y in place of Ho, and only the DFT relaxation tells the two apart. There Ho is trivalent, with its 4f electrons held in the core, so their levels are left out of the gap.", "check_against_measurements": "This method missed its check: for six elements, differences between mean shifts were 0.32 V off, where 0.25 was allowed and predicting no change gives 0.44. That supports a large change's direction, and not its size. The other quantities are unchecked. No measured shift was compared for Ho. Measured with Ti alone, in other stacks: about +0.25 V for 1 nm of its oxide (Maeng et al., Applied Physics Letters 96, 082905, 2010).", "limits": "There is no silicon channel, gate metal or fixed charge, and the layer was put at the interface by hand. The potentials have no explicit long-range electrostatics. PET-MAD's energies favour large dipoles more than r²SCAN's do, so it probably exaggerates differences between layers. The slab's free faces can set its gap. The melt's height is fixed by an assumed volume for each oxide, which the added thickness mostly repeats.", "note": "This is one small glass. Its step scatters from glass to glass by 0.6 to 1.2 V, depending on the layer, so only the mean of many is a prediction. A state's shares are as our DFT code divides it among the atoms, and another division would give other shares.", "caution": "Some of these results are doubtful; see the notes after them.", "zero_of_the_shifts": "The blank only adds HfO₂ to HfO₂, which should shift nothing, yet its vacuum step lies 0.26 ± 0.05 V from that of the stack with no layer, for an unknown cause. So the zero of these shifts is unsure by about that much, and those from the blank were mostly more negative than the measured ones. This layer's mean shift is negative from the blank and positive from the stack with no layer, so the calculation doesn't show which way it moves a threshold.", "threshold_shift_of_all_cells_V": {"mean": -0.212, "standard_error": 0.063, "cells": 127, "mean_from_the_stack_with_no_layer": 0.057}, "r2SCAN": {"vacuum_step_hafnia_less_silica_eV": -0.697, "slab_gap_eV": 2.189, "highest_filled_state_shares": {"O": 0.95, "Si": 0.0, "Hf": 0.05, "Ti": 0.0, "Ho": 0.0}, "lowest_empty_state_shares": {"O": 0.2, "Si": 0.0, "Hf": 0.02, "Ti": 0.77, "Ho": 0.0}, "threshold_shift_V": -1.302, "largest_force_left_eV_per_angstrom": 0.106, "dopants": {"Ho": {"effective_coordination_number": 5.3, "oxygen_bond_angstrom": 2.264, "share_of_its_oxygens_on_Si": 0.27, "share_of_its_oxygens_on_Hf": 0.55}, "Ti": {"effective_coordination_number": 4.43, "oxygen_bond_angstrom": 1.884, "share_of_its_oxygens_on_Si": 0.29, "share_of_its_oxygens_on_Hf": 0.62}}, "Si_O_Si_bridges": 44, "oxygens_on_one_Si": 8, "O_O_bonds": 0}, "HSE06_on_that_structure": {"vacuum_step_hafnia_less_silica_eV": -0.744, "slab_gap_eV": 3.446}, "structure_from_the_learned_potentials": {"cell_angstrom": [10.5, 10.5, 29.0], "elements": "O O O O Si O O Si O O O Si O O Si O O Si O O O O O O O O O O Si O Si O Si O O Si O Si O O O O Si O Si O O Si O O Si Si Si O O Si O O O O O Si Si O Si Si O Si Si Si O O O O O O O O O O O Hf Hf O Hf Hf O O O O O O O O O O O O O Hf O Hf O Hf O O O Hf O O O O Hf O O O O O Hf O Hf O Hf Hf Hf Hf Hf Hf Hf Hf O O O Hf Hf O O Hf O O O Hf O Hf O O O O Ti O Ti Ti O O O Ti O O O O Ho Ti Ho O Ti O O", "tags": "10111101010011110011001101001001100010001001010101010111000000010100100111211111222121211122212122222212121112221111221211211111212212222222111211111111111111111111111", "positions_angstrom": [[1.211, 2.198, 9.776], [8.316, 8.392, 5.541], [4.935, 3.835, 11.764], [2.314, 0.093, 12.614], [1.289, 3.016, 11.176], [8.922, 5.008, 12.464], [6.318, 6.711, 5.363], [4.195, 2.347, 11.76], [1.421, 1.264, 5.617], [6.517, 0.512, 10.276], [6.534, 1.057, 6.042], [5.37, 5.598, 6.054], [4.521, 9.308, 10.448], [4.483, 5.08, 9.587], [9.733, 8.191, 13.038], [10.452, 2.635, 12.087], [9.181, 1.003, 5.683], [1.27, 0.757, 8.914], [7.594, 10.116, 12.485], [8.982, 1.014, 10.639], [0.269, 9.429, 5.817], [5.67, 9.144, 5.849], [8.449, 7.51, 12.315], [3.272, 7.397, 9.249], [2.613, 5.385, 7.658], [6.716, 5.687, 11.17], [7.86, 4.992, 8.219], [8.038, 2.604, 7.399], [5.142, 5.288, 11.054], [3.978, 0.631, 5.818], [2.709, 4.539, 6.273], [9.13, 6.2, 10.137], [3.701, 7.928, 10.721], [3.137, 3.019, 6.571], [5.168, 0.045, 8.115], [8.206, 8.943, 8.442], [1.358, 10.107, 10.045], [0.126, 0.5, 6.2], [1.202, 4.577, 5.681], [2.591, 0.856, 7.987], [2.63, 2.694, 11.987], [9.595, 8.329, 7.863], [6.825, 8.054, 6.124], [4.409, 6.7, 11.56], [2.78, 1.459, 6.486], [4.236, 1.499, 10.34], [8.992, 4.563, 5.879], [8.234, 6.131, 11.497], [10.44, 6.802, 5.889], [4.7, 1.438, 13.021], [10.389, 5.257, 6.362], [1.497, 9.634, 11.613], [3.793, 6.082, 8.498], [0.002, 9.315, 12.156], [9.165, 3.596, 10.007], [7.843, 10.375, 10.931], [3.939, 5.173, 5.386], [8.042, 10.459, 7.876], [7.034, 8.044, 7.753], [0.086, 0.824, 7.813], [4.993, 6.322, 7.455], [9.786, 8.22, 6.248], [7.77, 4.099, 6.869], [8.186, 9.036, 10.044], [9.235, 4.966, 9.088], [5.048, 0.205, 9.74], [6.305, 4.276, 6.211], [5.329, 0.082, 6.492], [9.023, 2.517, 11.231], [7.97, 1.132, 6.764], [10.423, 5.112, 7.996], [2.374, 8.238, 11.606], [3.01, 8.852, 14.591], [6.887, 0.344, 19.253], [5.758, 7.069, 23.583], [9.828, 7.33, 19.893], [2.086, 2.287, 18.954], [4.497, 6.932, 19.951], [4.214, 0.033, 20.043], [8.898, 1.904, 14.634], [8.52, 1.817, 21.821], [1.8, 8.814, 23.209], [4.386, 0.066, 22.11], [4.983, 2.081, 17.646], [9.634, 3.567, 22.11], [0.443, 5.338, 16.073], [5.798, 5.312, 21.627], [8.381, 4.554, 17.281], [7.485, 10.096, 15.992], [5.874, 8.855, 18.281], [8.2, 7.063, 23.636], [2.948, 0.065, 23.634], [3.271, 5.316, 21.822], [1.707, 5.18, 14.227], [0.507, 7.067, 23.581], [9.507, 3.44, 19.981], [5.758, 3.565, 23.585], [0.55, 8.813, 21.624], [2.948, 3.565, 23.637], [1.8, 5.315, 23.209], [8.199, 0.064, 23.634], [7.052, 8.814, 23.211], [3.739, 10.234, 17.567], [1.8, 1.813, 23.21], [4.385, 3.714, 20.006], [0.548, 5.316, 21.623], [9.299, 10.388, 19.97], [0.501, 3.339, 18.63], [9.51, 6.808, 16.486], [3.271, 1.816, 21.821], [8.522, 8.814, 21.82], [8.52, 5.316, 21.819], [7.365, 8.94, 19.658], [9.842, 4.529, 14.578], [5.53, 5.12, 17.447], [0.396, 6.993, 13.158], [8.199, 3.567, 23.637], [5.798, 1.807, 21.627], [5.741, 5.224, 19.561], [0.548, 1.806, 21.625], [0.024, 9.055, 19.108], [2.128, 0.59, 15.429], [7.051, 1.813, 23.211], [3.944, 8.71, 19.149], [2.279, 9.202, 16.631], [8.978, 6.256, 18.347], [8.212, 1.925, 19.272], [5.811, 0.267, 17.202], [4.385, 3.566, 22.114], [3.922, 1.909, 19.284], [2.948, 7.065, 23.635], [5.799, 8.813, 21.627], [9.846, 1.774, 18.08], [9.636, 0.066, 22.108], [7.051, 5.315, 23.212], [3.271, 8.815, 21.82], [0.508, 3.567, 23.579], [4.386, 7.067, 22.111], [5.758, 0.066, 23.583], [0.507, 0.065, 23.581], [6.91, 3.635, 15.077], [5.159, 6.735, 16.35], [7.224, 6.666, 19.372], [9.636, 7.066, 22.108], [5.042, 0.212, 15.225], [0.771, 3.37, 16.562], [9.373, 8.735, 14.506], [3.75, 7.718, 17.256], [2.485, 6.976, 14.335], [1.145, 4.661, 11.319], [3.384, 0.206, 14.181], [0.336, 5.138, 12.929], [6.931, 3.577, 19.153], [7.428, 1.87, 17.255], [7.824, 2.666, 12.349], [6.885, 3.6, 17.077], [6.904, 7.454, 15.798], [0.371, 9.769, 17.119], [4.104, 6.331, 14.743], [1.956, 8.699, 18.817], [10.498, 1.328, 16.055], [8.361, 3.525, 14.01], [6.858, 0.843, 14.007], [8.636, 8.534, 18.073], [8.359, 8.473, 16.044], [0.367, 5.35, 18.167], [1.612, 7.132, 15.896]]}, "structure_after_r2SCAN": {"cell_angstrom": [10.5, 10.5, 29.0], "elements": "O O O O Si O O Si O O O Si O O Si O O Si O O O O O O O O O O Si O Si O Si O O Si O Si O O O O Si O Si O O Si O O Si Si Si O O Si O O O O O Si Si O Si Si O Si Si Si O O O O O O O O O O O Hf Hf O Hf Hf O O O O O O O O O O O O O Hf O Hf O Hf O O O Hf O O O O Hf O O O O O Hf O Hf O Hf Hf Hf Hf Hf Hf Hf Hf O O O Hf Hf O O Hf O O O Hf O Hf O O O O Ti O Ti Ti O O O Ti O O O O Ho Ti Ho O Ti O O", "tags": "10111101010011110011001101001001100010001001010101010111000000010100100111211111222121211122212122222212121112221111221211211111212212222222111211111111111111111111111", "positions_angstrom": [[1.23, 2.178, 9.747], [8.316, 8.392, 5.541], [5.007, 3.884, 11.737], [2.353, 0.16, 12.438], [1.343, 3.046, 11.097], [8.91, 5.034, 12.384], [6.318, 6.711, 5.363], [4.249, 2.415, 11.673], [1.421, 1.264, 5.617], [6.553, 0.548, 10.261], [6.534, 1.057, 6.042], [5.37, 5.598, 6.054], [4.543, 9.362, 10.45], [4.454, 5.082, 9.59], [9.762, 8.229, 12.878], [10.508, 2.664, 12.006], [9.181, 1.003, 5.683], [1.27, 0.757, 8.914], [7.69, 10.168, 12.451], [9.057, 0.994, 10.544], [0.269, 9.429, 5.817], [5.67, 9.144, 5.849], [8.414, 7.554, 12.266], [3.313, 7.433, 9.213], [2.613, 5.385, 7.658], [6.72, 5.763, 11.075], [7.86, 4.992, 8.219], [8.038, 2.604, 7.399], [5.161, 5.33, 11.023], [3.978, 0.631, 5.818], [2.709, 4.539, 6.273], [9.148, 6.222, 10.106], [3.738, 7.972, 10.678], [3.137, 3.019, 6.571], [5.168, 0.045, 8.115], [8.206, 8.943, 8.442], [1.405, 10.045, 9.946], [0.126, 0.5, 6.2], [1.202, 4.577, 5.681], [2.591, 0.856, 7.987], [2.69, 2.783, 11.912], [9.595, 8.329, 7.863], [6.825, 8.054, 6.124], [4.422, 6.739, 11.53], [2.78, 1.459, 6.486], [4.286, 1.58, 10.25], [8.992, 4.563, 5.879], [8.229, 6.171, 11.45], [10.44, 6.802, 5.889], [4.787, 1.474, 12.878], [10.389, 5.257, 6.362], [1.535, 9.645, 11.522], [3.793, 6.082, 8.498], [0.015, 9.346, 11.983], [9.186, 3.582, 9.946], [7.886, 10.399, 10.895], [3.939, 5.173, 5.386], [8.042, 10.459, 7.876], [7.034, 8.044, 7.753], [0.086, 0.824, 7.813], [4.993, 6.322, 7.455], [9.786, 8.22, 6.248], [7.77, 4.099, 6.869], [8.172, 9.032, 10.036], [9.235, 4.966, 9.088], [5.081, 0.249, 9.725], [6.305, 4.276, 6.211], [5.329, 0.082, 6.492], [9.09, 2.49, 11.144], [7.97, 1.132, 6.764], [10.423, 5.112, 7.996], [2.411, 8.24, 11.579], [3.222, 8.845, 14.289], [7.093, 0.228, 18.942], [5.915, 7.01, 23.198], [9.912, 7.283, 19.546], [2.218, 2.15, 18.577], [4.639, 6.845, 19.585], [4.391, -0.024, 19.67], [9.086, 1.897, 14.459], [8.678, 1.759, 21.435], [1.958, 8.756, 22.824], [4.544, 0.007, 21.725], [5.151, 2.034, 17.342], [9.791, 3.509, 21.724], [0.686, 5.35, 15.79], [5.956, 5.254, 21.242], [8.398, 4.506, 16.961], [7.567, 10.038, 15.729], [6.031, 8.76, 17.985], [8.357, 7.005, 23.25], [3.105, 0.007, 23.248], [3.429, 5.257, 21.436], [1.865, 5.236, 13.86], [0.664, 7.009, 23.196], [9.642, 3.405, 19.608], [5.915, 3.506, 23.199], [0.707, 8.755, 21.239], [3.106, 3.506, 23.252], [1.957, 5.256, 22.824], [8.356, 0.006, 23.248], [7.21, 8.756, 22.825], [3.904, 10.154, 17.263], [1.958, 1.755, 22.824], [4.486, 3.676, 19.629], [0.706, 5.257, 21.238], [9.52, 10.354, 19.603], [0.674, 3.283, 18.304], [9.692, 6.723, 16.14], [3.428, 1.758, 21.435], [8.68, 8.756, 21.435], [8.677, 5.258, 21.434], [7.548, 8.816, 19.349], [10.042, 4.505, 14.362], [5.594, 5.03, 17.111], [0.38, 7.012, 12.931], [8.356, 3.508, 23.252], [5.956, 1.749, 21.242], [5.863, 5.164, 19.198], [0.705, 1.748, 21.24], [0.202, 8.984, 18.779], [2.322, 0.565, 15.208], [7.208, 1.755, 22.826], [4.099, 8.634, 18.828], [2.437, 9.143, 16.329], [9.113, 6.166, 17.976], [8.378, 1.854, 18.938], [5.961, 0.173, 16.972], [4.543, 3.508, 21.728], [4.054, 1.855, 18.957], [3.106, 7.006, 23.249], [5.956, 8.755, 21.242], [10.004, 1.766, 17.72], [9.794, 0.008, 21.723], [7.208, 5.257, 22.826], [3.428, 8.757, 21.435], [0.665, 3.509, 23.194], [4.543, 7.009, 21.725], [5.916, 0.008, 23.198], [0.664, 0.007, 23.196], [6.964, 3.434, 14.803], [5.326, 6.664, 16.029], [7.354, 6.602, 18.99], [9.794, 7.008, 21.723], [5.182, 0.191, 14.992], [1.01, 3.356, 16.257], [9.562, 8.825, 14.346], [3.942, 7.66, 16.918], [2.707, 6.986, 13.97], [1.157, 4.674, 11.097], [3.558, 0.207, 13.96], [0.377, 5.188, 12.718], [7.042, 3.472, 18.846], [7.569, 1.775, 16.951], [7.896, 2.64, 12.246], [6.926, 3.47, 16.818], [7.079, 7.361, 15.495], [0.558, 9.763, 16.831], [4.281, 6.286, 14.416], [2.123, 8.579, 18.459], [10.739, 1.311, 15.766], [8.51, 3.506, 13.872], [6.96, 0.972, 13.913], [8.807, 8.47, 17.725], [8.475, 8.455, 15.787], [0.501, 5.302, 17.855], [1.819, 7.138, 15.546]]}, "notes_on_the_results": {"known_limit": "Where our DFT code holds a lanthanide's 4f shell in the core, it uses pslibrary's PAW files with an added f projector. That projector was set by agreement with VASP, so a repeat in VASP isn't wholly independent. "}, "run_times": ["melt and quench of 2 cells with the learned potential PET-MAD, 64 runs (167 atoms): 1,998 to 6,622 s each on 4 vCPUs (AMD EPYC, Intel Xeon).", "r²SCAN relaxation in our DFT code, 128 runs (167 atoms): 124 to 1,223 s each on 16 vCPUs (AMD EPYC, Intel Xeon).", "HSE06 single point in our DFT code, 4 runs (167 atoms): 518 to 1,206 s each on 16 vCPUs (AMD EPYC, Intel Xeon)."]}